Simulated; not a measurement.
{"formula": "KTaF6", "space_group": "P4_2/mcm", "property": "relaxed structure and formation energy", "method": {"name": "r²SCAN", "program": "dft", "known_error": "On oxides and halides in our tests, it missed measured formation enthalpies by 0.07 eV per atom and volumes by 1% on average. Its competing phases and elements may have used any of our builds. Put on one zero, their energies agreed within 0.13 meV per atom in nine of ten, but about one magnetic run in fifty ended in another state."}, "notes": ["A learned potential took the relaxation's first steps, and DFT finished it. No distortion of lower symmetry was looked for, except any that an order of spins or orbitals brings, so the crystal may be unstable against one.", "The values with spin–orbit coupling rest on a further run, with no atom moved. All the others leave it out.", "The hull is built from a list of measured and predicted phases of these elements, in the same method. Most of those were relaxed by a learned potential and then loosely by DFT, which in a few left the potential's cell as it was.", "In our tests the cohesive energies of 22 transition metals missed by 0.4 eV per atom on average, and a compound carries its elements' errors in proportion.", "A label such as F1 counts that element's sites, in the structure's order.", "The formation energy is relative to bcc K, bcc Ta and F₂ molecules.", "The relaxed crystal is itself among the listed phases, one from the Materials Project.", "The gap of a halide in r²SCAN is typically 25 to 35% too narrow, by our tests.", "With spin–orbit coupling a gap in r²SCAN is usually too narrow, so it needn't be nearer the real one than the gap without."], "structure": {"cell": {"a": 5.265, "c": 9.669}, "sites": [["K", "2b", 0, 0, 0.25], ["Ta", "2c", 0.5, 0.5, 0], ["F", "4i", 0.2428, 0.2428, 0], ["F", "8o", 0.3179, 0.3179, 0.3618]], "relaxed_in": "r²SCAN", "before_relaxation": {"source": "a calculated one from the Materials Project", "space_group": "P4_2/mcm", "cell": {"a": 5.232, "c": 9.652}, "sites": [["K", "2b", 0, 0, 0.25], ["Ta", "2c", 0.5, 0.5, 0], ["F", "4i", 0.2405, 0.2405, 0], ["F", "8o", 0.3166, 0.3166, 0.3609]]}}, "values": {"formation_energy_eV_per_atom": -3.513, "energy_above_hull_meV_per_atom": 0, "cohesive_energy_eV_per_atom": 5.27, "band_gap_eV": 7.1, "gap_is_direct": false, "least_direct_gap_eV": 7.12, "density_g_per_cm3": 4.14, "volume_Å3_per_atom": 16.75, "magnetic_order": "none", "formation_energy_with_spin_orbit_eV_per_atom": -3.511, "band_gap_with_spin_orbit_eV": 6.96, "least_direct_gap_with_spin_orbit_eV": 6.99, "dimensions_of_bonding": 3, "is_polar": false, "nearest_neighbours_Å": {"Ta–F": 1.9, "K–F": 2.6}, "neighbours": {"K": "8 F (4 at 2.60 and 4 at 3.02 Å) [KF₈ triangular dodecahedron]", "Ta": "6 F (4 at 1.90 and 2 at 1.91 Å) [TaF₆ octahedron]", "F1": "1 Ta at 1.91 Å and 2 K at 3.02 Å", "F2": "1 Ta at 1.90 Å and 1 K at 2.60 Å"}, "lowest_mixture_of_other_formulas": [{"formula": "K2TaF7", "space_group": "P2_1/c", "share_of_atoms": 0.625, "formation_energy_eV_per_atom": -3.473, "structure_is_from": "the Materials Project"}, {"formula": "TaF5", "space_group": "C2/m", "share_of_atoms": 0.375, "formation_energy_eV_per_atom": -3.468, "structure_is_from": "the Materials Project"}], "energy_above_that_mixture_meV_per_atom": -42}, "notes_on_the_results": {"notes": ["Another structure of this formula, one built by analogy with a form of LiTaF₆, in space group R-3, lies 15 meV per atom above the crystal.", "No moments survive from a start with parallel spins.", "The band gap is indirect, from Γ to M. The least direct gap lies at Γ."]}, "run_times": {"relaxation_and_ground_state": ["r²SCAN single point, 3 runs (16 atoms): from 9 s (32 k-points) to 20 s (36 k-points, spin-polarised) on 4 vCPUs (Intel Xeon), summing to 47 s.", "r²SCAN relaxation (16 atoms, 36 k-points, 5 steps): 19 s on 4 vCPUs (Intel Xeon).", "r²SCAN single point with band energies, 2 runs (16 atoms, 36 k-points): 11 s (bands at 12 k-points) and 24 s (bands at 44 k-points) on 4 vCPUs (Intel Xeon).", "r²SCAN+SOC single point with band energies, 2 runs (16 atoms, 32 k-points): 5 s (with a search for the band edges over many further k-points) and 9 s (bands at 10 k-points) on 16 vCPUs.", "Together these used 10 vCPU-minutes."]}}